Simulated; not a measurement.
{"material": "C2/m CuAl(10-1) on Cmcm HfSi₂(010)", "family": "joints between two conductors", "design": {"substrate": "HfSi2", "film": "CuAl", "fit": 1}, "method": "One abrupt interface between two stoichiometric slabs in vacuum, at 0 K, with the film strained to the substrate. Indices are on the axes of each space group's standard setting. Each crystal was relaxed beforehand in r²SCAN+rVV10 in VASP. The learned potential PET-MAD ranked its faces and endings, and with D3 chose the arrangement, and but for magnetic metals and some other magnets set the film's thinning and inner displacements and each slab's far face, which DFT holds as they are. r²SCAN+rVV10 in our DFT code (PAW, 480 eV, dipole correction) relaxed up to 6 Å on each side of the interface, and the same atoms of each slab alone, for up to three pairs of endings. The values are those of the pair with the highest work of separation less the cost of its two cuts, which is the potential's less what the bare slabs gain in DFT.", "check_against_measurements": {"summary": "The works were compared with published values for 30 pairs. The 6 pairs of solid elements, whose values rest on estimated surface energies, were 0.27 J/m² off (root mean square), but the 24 of a metal on a carbide, nitride or boride, mostly measured as liquid drops and then raised by 28% (the median by which the solid metals' calculated surface energies exceed their liquids' measured surface tensions), were 1.3 J/m² too high on average, and their differences hardly beat predicting none (1.15 against 1.26 J/m²). The work functions of 41 faces, nearly all of elements, were 0.31 eV off, and 0.11 eV too low on average. Works between other compounds, and the distance, are unchecked. About a fifth of the library was added after this comparison: most of its magnets, ordered alloys and semimetals, every crystal of over 24 atoms, and those with Pr, Nd or a noble gas.", "properties": {"work of separation": {"bar": "missed, with an error in a change of 1.18 J/m², against a bar of 0.45 and 1.44 for predicting no change", "least_change_taken_as_resolved": "1.45 J/m²"}, "contact potential": {"bar": "missed, with an error in a change of 0.41 eV, against a bar of 0.30 and 0.82 for predicting no change", "least_change_taken_as_resolved": "0.45 eV"}}}, "warnings": ["Nothing tests how far the two crystals would react in time, or whether this interface could be grown. Other faces, endings or oxygen contents can give very different values."], "caution": "Some of these results are doubtful; see the notes after them.", "substrate": {"formula": "HfSi2", "space_group": "Cmcm", "lattice_lengths_A": [3.649, 14.542, 3.638], "face": "(010)", "cells_in_the_ending": 1, "outer_planes_before_relaxing": "Hf, Si at 0.8 Å, Si at 2.3 Å", "on_the_relaxed_bare_face": "each element's outermost atom lies at a depth of 0.0 Å for Si and 0.8 Å for Hf", "bare_work_function_eV": 4.25}, "film": {"formula": "CuAl", "space_group": "C2/m", "lattice_lengths_A": [11.932, 4.062, 6.834], "face": "(10-1)", "cells_in_the_ending": 1, "outer_planes_before_relaxing": "Cu, Al at 0.3 Å, Cu₃Al at 1.1 Å, Al at 1.9 Å", "on_the_relaxed_bare_face": "each element's outermost atom lies at a depth of 0.0 Å for Cu and 0.4 Å for Al", "note": "The lattice lengths are the unstrained crystal's, and the bare levels the strained film's.", "bare_work_function_eV": 4.35}, "fit": "2 cells of CuAl(10-1) on 6 of HfSi₂(010), with [010] along [201], in 79.7 Å² and 152 atoms; the film is strained by +4.2% and −3.9% in the plane and +0.4% along its normal", "values": {"work_of_separation_J_per_m2": 2.99, "shortest_distance_across_A": 2.36, "contact_potential_eV": 0.1}, "standard_errors": {}, "definitions": {"work_of_separation_J_per_m2": "The energy to part the interface into two relaxed slabs, with the film still strained.", "shortest_distance_across_A": "The shortest distance between an atom of the substrate and one of the film.", "contact_potential_eV": "The film's work function less the substrate's, on the bare faces that join."}, "search": ["the learned potential PET-MAD, with D3's dispersion, relaxed 72 placings of 9 pairs of endings, and has a work of separation of 3.34 J/m² for this one", "HfSi₂ ends, before relaxing and in one cell of its face, in Hf, Si at 0.8 Å, Si at 2.3 Å", "CuAl ends, before relaxing and in one cell of its face, in Cu, Al at 0.3 Å, Cu₃Al at 1.1 Å, Al at 1.9 Å"], "other_endings": ["in the same DFT with CuAl ending in Al, CuAl at 0.9 Å, Al at 1.3 Å, Cu₃Al at 2.1 Å, which ranks 0.22 J/m² behind: contact potential +0.16 eV and work of separation 2.77 J/m², with a bare work function of 4.41 eV for CuAl and Cu–Si nearest across (its joined cell's furthest atom, of Al, moved 0.96 Å; less sure, for a rearranged bare slab)", "in the same DFT with CuAl ending in CuAl, Al at 0.5 Å, Cu₃Al at 1.3 Å, Al at 2.1 Å, which ranks 0.26 J/m² behind: contact potential +0.24 eV and work of separation 2.74 J/m², with a bare work function of 4.49 eV for CuAl and Cu–Si nearest across (its joined cell's furthest atom, of Si, moved 1.35 Å; less sure, for a rearranged joined cell and a rearranged bare slab)"], "bonding": "shortest distance across 2.36 Å (Cu–Si, the film's atom first); contacts within 1.17 times their covalent radii and 0.7 Å of both atoms' shortest: Cu–Si 6.3 per nm² at 2.36–2.75 Å, Cu–Hf 17.6 per nm² at 2.54–3.19 Å, Al–Si 1.3 per nm² at 2.56 Å, Al–Hf 13.8 per nm² at 2.80–3.31 Å", "structure": {"cell_A": [[3.638, 7.299, 0.0], [-7.276, 7.299, 0.0], [0.0, 0.0, 40.32]], "symbols": "Si Si Hf Si Si Hf Si Si Hf Si Si Hf Si Si Hf Si Si Hf Si Si Hf Si Si Hf Si Si Hf Si Si Hf Si Si Hf Si Si Hf Si Si Hf Si Si Hf Si Si Hf Si Si Hf Si Si Hf Si Si Hf Si Si Hf Si Si Hf Si Si Hf Si Si Hf Si Si Hf Si Si Hf Al Al Cu Al Cu Cu Al Cu Al Cu Al Al Cu Al Cu Cu Al Cu Al Cu Al Al Cu Al Cu Cu Al Cu Al Cu Al Al Cu Al Cu Cu Al Cu Al Cu Al Al Cu Al Cu Cu Al Cu Al Cu Al Al Cu Al Cu Cu Al Cu Al Cu Al Al Cu Al Cu Cu Al Cu Al Cu Al Al Cu Al Cu Cu Al Cu Al Cu", "substrate_atoms": 72, "positions_from_the_learned_potential_A": [[-2.73, 5.47, 6.83], [-0.91, 3.65, 6.84], [-0.91, 5.47, 8.98], [-2.73, 3.65, 9.64], [-0.91, 7.3, 11.22], [-2.73, 5.47, 11.98], [-2.73, 7.3, 14.08], [-0.91, 5.47, 14.08], [-0.86, 7.32, 16.18], [-2.73, 5.45, 16.97], [-0.88, 5.38, 18.5], [-2.86, 3.74, 19.43], [-2.73, 9.12, 6.83], [-0.91, 7.3, 6.84], [-0.91, 9.12, 8.98], [-2.73, 7.3, 9.64], [-0.91, 10.95, 11.22], [-2.73, 9.12, 11.98], [-2.73, 10.95, 14.08], [-0.91, 9.12, 14.08], [-0.86, 10.92, 16.18], [-2.7, 9.09, 16.86], [-0.89, 9.15, 18.51], [-2.61, 7.28, 18.95], [-2.73, 12.77, 6.83], [-0.91, 10.95, 6.84], [-4.55, 5.47, 8.98], [-2.73, 10.95, 9.64], [-4.55, 7.3, 11.22], [-2.73, 12.77, 11.98], [-6.37, 7.3, 14.08], [-4.55, 5.47, 14.08], [-4.57, 7.31, 16.14], [-2.72, 12.78, 16.87], [-4.6, 5.51, 18.52], [-2.85, 10.91, 18.86], [0.91, 1.82, 6.83], [-4.55, 7.3, 6.84], [-4.55, 9.12, 8.98], [-6.37, 7.3, 9.64], [-4.55, 10.95, 11.22], [0.91, 1.82, 11.98], [0.91, 3.65, 14.08], [-4.55, 9.12, 14.08], [-4.59, 10.92, 16.14], [0.74, 1.84, 17.1], [-4.56, 9.04, 18.31], [-6.42, 7.37, 19.14], [0.91, 5.47, 6.83], [-4.55, 10.95, 6.84], [-4.55, 12.77, 8.98], [0.91, 3.65, 9.64], [2.73, 7.3, 11.22], [0.91, 5.47, 11.98], [0.91, 7.3, 14.08], [2.73, 5.47, 14.08], [2.71, 7.3, 16.16], [0.89, 5.47, 16.93], [2.72, 5.56, 18.37], [1.01, 3.65, 19.16], [0.91, 9.12, 6.83], [2.73, 7.3, 6.84], [-0.91, 1.82, 8.98], [0.91, 7.3, 9.64], [-0.91, 3.65, 11.22], [0.91, 9.12, 11.98], [-2.73, 3.65, 14.08], [-0.91, 1.82, 14.08], [-0.92, 3.66, 16.15], [1.11, 9.15, 17.31], [-0.99, 1.94, 19.72], [0.89, 7.26, 19.34], [-1.09, 9.09, 33.49], [-0.39, 5.21, 33.17], [0.04, 0.52, 32.84], [-4.9, 6.84, 32.58], [-5.09, 9.15, 31.89], [-2.78, 8.15, 31.83], [-0.03, 2.79, 32.01], [-0.44, 7.28, 31.68], [-0.69, 9.57, 30.86], [1.74, 8.61, 30.66], [-4.96, 11.34, 30.45], [-4.15, 8.72, 29.72], [-1.74, 7.79, 29.44], [0.75, 6.81, 29.23], [0.41, 9.13, 28.49], [0.92, 4.53, 28.36], [-1.81, 10.0, 28.35], [-4.02, 10.84, 28.27], [1.11, 2.24, 27.56], [-3.72, 8.56, 27.25], [-1.3, 7.62, 27.05], [1.32, 8.69, 26.29], [0.09, 0.46, 26.08], [-4.69, 6.74, 25.75], [-5.05, 9.09, 25.17], [-2.68, 8.1, 25.0], [0.03, 2.66, 24.86], [-0.39, 7.19, 24.82], [-0.74, 9.47, 23.97], [1.76, 8.55, 23.87], [-4.9, 11.21, 23.71], [-3.97, 8.53, 23.01], [-1.64, 7.62, 22.46], [0.71, 6.76, 22.41], [0.6, 9.08, 21.62], [0.97, 4.48, 21.74], [-1.68, 9.68, 21.09], [-3.95, 10.73, 21.6], [-6.19, 9.38, 21.58], [-4.12, 8.61, 20.56], [-2.91, 5.44, 33.49], [1.43, 8.86, 33.17], [1.86, 4.16, 32.84], [-3.08, 10.49, 32.58], [-3.27, 12.8, 31.89], [-0.96, 11.8, 31.83], [1.79, 6.43, 32.01], [-2.26, 3.63, 31.68], [-2.51, 5.92, 30.86], [-0.08, 4.96, 30.66], [-6.78, 7.7, 30.45], [-2.33, 12.37, 29.72], [-3.56, 4.14, 29.44], [-1.07, 3.16, 29.23], [-1.41, 5.48, 28.49], [2.74, 8.18, 28.36], [-3.63, 6.35, 28.35], [-5.84, 7.19, 28.27], [2.93, 5.88, 27.56], [-1.9, 12.21, 27.25], [-3.12, 3.97, 27.05], [-0.5, 5.04, 26.29], [1.91, 4.11, 26.08], [-2.89, 10.39, 25.76], [-3.25, 12.73, 25.21], [-0.87, 11.72, 24.98], [1.82, 6.32, 24.96], [-2.2, 3.54, 24.76], [-2.56, 5.85, 24.02], [-0.09, 4.92, 23.89], [-6.74, 7.48, 23.76], [-2.35, 12.11, 23.06], [-3.63, 4.03, 22.49], [-1.24, 3.37, 22.19], [-1.06, 5.61, 20.86], [2.78, 7.89, 21.69], [-3.42, 6.21, 21.4], [-5.72, 7.02, 21.75], [-4.25, 12.92, 20.87], [-1.71, 12.17, 20.77]], "relaxed_positions_A": [[-2.73, 5.47, 6.83], [-0.91, 3.65, 6.84], [-0.91, 5.47, 8.98], [-2.73, 3.65, 9.64], [-0.91, 7.3, 11.22], [-2.73, 5.47, 11.98], [-2.73, 7.3, 14.08], [-0.91, 5.47, 14.08], [-0.86, 7.31, 16.18], [-2.73, 5.45, 16.96], [-0.89, 5.39, 18.49], [-2.85, 3.76, 19.47], [-2.73, 9.12, 6.83], [-0.91, 7.3, 6.84], [-0.91, 9.12, 8.98], [-2.73, 7.3, 9.64], [-0.91, 10.95, 11.22], [-2.73, 9.12, 11.98], [-2.73, 10.95, 14.08], [-0.91, 9.12, 14.08], [-0.87, 10.92, 16.2], [-2.7, 9.1, 16.88], [-0.88, 9.14, 18.55], [-2.61, 7.29, 18.97], [-2.73, 12.77, 6.83], [-0.91, 10.95, 6.84], [-4.55, 5.47, 8.98], [-2.73, 10.95, 9.64], [-4.55, 7.3, 11.22], [-2.73, 12.77, 11.98], [-6.37, 7.3, 14.08], [-4.55, 5.47, 14.08], [-4.58, 7.32, 16.16], [-2.72, 12.77, 16.88], [-4.6, 5.5, 18.52], [-2.85, 10.9, 18.93], [0.91, 1.82, 6.83], [-4.55, 7.3, 6.84], [-4.55, 9.12, 8.98], [-6.37, 7.3, 9.64], [-4.55, 10.95, 11.22], [0.91, 1.82, 11.98], [0.91, 3.65, 14.08], [-4.55, 9.12, 14.08], [-4.58, 10.93, 16.15], [0.75, 1.83, 17.11], [-4.57, 9.06, 18.36], [-6.43, 7.37, 19.19], [0.91, 5.47, 6.83], [-4.55, 10.95, 6.84], [-4.55, 12.77, 8.98], [0.91, 3.65, 9.64], [2.73, 7.3, 11.22], [0.91, 5.47, 11.98], [0.91, 7.3, 14.08], [2.73, 5.47, 14.08], [2.71, 7.29, 16.16], [0.89, 5.48, 16.92], [2.72, 5.55, 18.39], [0.99, 3.66, 19.2], [0.91, 9.12, 6.83], [2.73, 7.3, 6.84], [-0.91, 1.82, 8.98], [0.91, 7.3, 9.64], [-0.91, 3.65, 11.22], [0.91, 9.12, 11.98], [-2.73, 3.65, 14.08], [-0.91, 1.82, 14.08], [-0.92, 3.67, 16.16], [1.09, 9.15, 17.3], [-0.99, 1.93, 19.78], [0.89, 7.25, 19.35], [-1.1, 9.09, 33.59], [-0.4, 5.21, 33.26], [0.03, 0.52, 32.93], [-4.9, 6.85, 32.67], [-5.1, 9.16, 31.98], [-2.78, 8.16, 31.92], [-0.03, 2.79, 32.1], [-0.45, 7.29, 31.78], [-0.7, 9.58, 30.96], [1.73, 8.61, 30.76], [-4.97, 11.35, 30.54], [-4.16, 8.72, 29.82], [-1.75, 7.79, 29.54], [0.74, 6.81, 29.33], [0.4, 9.14, 28.58], [0.91, 4.53, 28.46], [-1.82, 10.01, 28.45], [-4.03, 10.85, 28.37], [1.1, 2.24, 27.65], [-3.72, 8.57, 27.35], [-1.31, 7.63, 27.14], [1.31, 8.7, 26.38], [0.08, 0.47, 26.18], [-4.69, 6.73, 25.82], [-5.05, 9.08, 25.24], [-2.68, 8.11, 25.08], [0.02, 2.68, 24.95], [-0.4, 7.2, 24.92], [-0.72, 9.46, 24.02], [1.78, 8.56, 23.92], [-4.9, 11.21, 23.79], [-3.98, 8.52, 23.07], [-1.63, 7.6, 22.54], [0.71, 6.77, 22.46], [0.62, 9.08, 21.64], [0.99, 4.49, 21.79], [-1.69, 9.68, 21.17], [-3.94, 10.72, 21.68], [-6.18, 9.38, 21.61], [-4.1, 8.6, 20.62], [-2.92, 5.45, 33.59], [1.42, 8.86, 33.26], [1.85, 4.17, 32.93], [-3.09, 10.5, 32.67], [-3.28, 12.81, 31.98], [-0.97, 11.81, 31.92], [1.79, 6.44, 32.1], [-2.26, 3.64, 31.78], [-2.52, 5.93, 30.96], [-0.09, 4.97, 30.76], [-6.79, 7.7, 30.54], [-2.34, 12.37, 29.82], [-3.57, 4.14, 29.54], [-1.07, 3.16, 29.33], [-1.42, 5.49, 28.58], [2.73, 8.18, 28.46], [-3.64, 6.36, 28.45], [-5.85, 7.2, 28.37], [2.92, 5.89, 27.65], [-1.91, 12.22, 27.35], [-3.13, 3.98, 27.14], [-0.51, 5.05, 26.38], [1.9, 4.12, 26.18], [-2.88, 10.4, 25.84], [-3.24, 12.74, 25.28], [-0.87, 11.71, 25.06], [1.82, 6.33, 25.03], [-2.21, 3.55, 24.85], [-2.57, 5.85, 24.1], [-0.11, 4.92, 23.95], [-6.73, 7.51, 23.83], [-2.34, 12.14, 23.12], [-3.63, 4.02, 22.55], [-1.24, 3.4, 22.19], [-1.02, 5.65, 20.86], [2.79, 7.89, 21.74], [-3.4, 6.21, 21.44], [-5.73, 7.02, 21.79], [-4.23, 12.91, 20.93], [-1.69, 12.16, 20.81]], "largest_force_eV_per_A": 0.017}, "notes_on_the_results": {"warnings": ["The joined cell has rearranged, moving an atom of Si in HfSi₂ by 1.3 Å, and another search could end elsewhere.", "Alone, the slab of HfSi₂ has rearranged, moving an atom of Si by 1.5 Å. Its bare levels are that slab's, and the work is measured against it."]}, "run_times": ["structure search with the learned potential PET-MAD and D3 (152 atoms): 535 s on 16 vCPUs (AMD EPYC).", "r²SCAN+rVV10 relaxation of a slab in our DFT code, 7 runs (72 to 152 atoms): 86 to 560 s each on 16 vCPUs (Intel Xeon).", "r²SCAN+rVV10 single point of a slab in our DFT code, 7 runs (72 to 152 atoms): 70 to 693 s each on 16 vCPUs (AMD EPYC, Intel Xeon)."]}